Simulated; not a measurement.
{"formula": "Ti3Au4In", "space_group": "P4/mmm", "property": "Mössbauer parameters", "of": {"nucleus": "197Au"}, "method": {"name": "r²SCAN", "program": "dft", "known_error": "Those of linear gold(I) were 11 to 38% too small, and those of square-planar gold(III) up to 1.9 mm/s off, most of all where the measured one is near zero. These runs use the DFT code's usual PAW data, as the ground state did."}, "notes": ["The hyperfine field rests on the calculated magnetic order, leaves out its orbital and dipolar parts, which can be as large, and isn't given as a value. It has hardly been tested at this nucleus, and may be several times off.", "Spin–orbit coupling is left out, which can move the gradients at and beside Au and In. In our tests it moved some heavy elements' by next to nothing, and Bi's in Bi₂Se₃ by over half.", "The gradients are those of the magnetic state, whose order, uneven filling of the orbitals or slight distortion can give a site a gradient or an asymmetry that the structure's symmetry forbids.", "The line was fitted to shifts from −1.47 to +2.45 mm/s, so one outside that range may be further off.", "The remaining notes are on the crystal's structure and ground state.", "r²SCAN can give a metal moments that are too large, or that the real one lacks, and can choose the wrong order."], "structure": {"cell": {"a": 4.296, "c": 7.639}, "sites": [["Ti", "1a", 0, 0, 0], ["Ti", "1b", 0, 0, 0.5], ["Ti", "1c", 0.5, 0.5, 0], ["Au", "4i", 0, 0.5, 0.2417], ["In", "1d", 0.5, 0.5, 0.5]], "relaxed_in": "r²SCAN", "starting_structure": "a calculated one from the Alexandria database"}, "values": {"sites": {"Au": {"isomer_shift_mm_per_s": null, "quadrupole_splitting_mm_per_s": 0.69, "Vzz_1e21_V_per_m2": 6.18, "asymmetry": 0.59, "Vzz_axis": "at right angles to c", "contact_hyperfine_field_T": null}}}, "ground_state": {"method": "r²SCAN", "program": "dft", "energy_above_hull_meV_per_atom": 62, "magnetic_order": "ferromagnetic"}, "notes_on_the_results": {"notes": ["The parameters are for atoms at rest. Velocities are for the γ ray of 77.3 keV. The splitting has the sign of eQVzz, for the ground level's tabulated quadrupole moment Q of +547 mb (Stone, IAEA, INDC(NDS)-0833, 2021).", "At Au the isomer shift comes out as +4.26 mm/s.", "At Au the calculation gives a contact hyperfine field of −62.3 T, counted as positive along the crystal's net spin moment.", "By Löwdin's projections in the DFT code, Au's d orbitals hold 9.61 electrons, and dxy + dx²−y² − (dxz + dyz)/2 − dz² is −0.02, with z along the axis of Vzz. These counts move charge from anions to cations, so they compare only between sites with like neighbours, and to about 0.03 electron. A positive imbalance makes Vzz more positive, but uneven p orbitals, which aren't counted, often outweigh it.", "The isomer shift is against a source in Pt, from the density at the nucleus by a straight line that is fitted to the measured shifts of 12 sites. It misses those by nearly a fifth of their range, so the shift isn't given as a value."]}, "run_times": {"this_property": ["r²SCAN single point with electric field gradients (8 atoms, 2,744 k-points, spin-polarised): 86 s on 16 vCPUs (AMD EPYC).", "r²SCAN single point with electric field gradients on a coarser k-mesh as a check (8 atoms, 1,440 k-points, spin-polarised): 4.1 min on 4 vCPUs (Intel Xeon).", "r²SCAN single point (8 atoms, 640 k-points, spin-polarised): 71 s on 4 vCPUs (AMD EPYC).", "Together these used 44 vCPU-minutes."]}}